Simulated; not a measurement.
{"formula": "Hf2Ni2AlBi", "space_group": "I-42d", "property": "refractive index and optical absorption", "method": {"name": "r²SCAN with spin–orbit coupling, by independent particles, with the shift that would give HSE06's gap without the coupling, and without excitons, local fields or phonons", "program": "dft", "known_error": "In our tests it missed 15 measured gaps of compounds of Tl, Pb or Bi by 0.4 eV on average, mostly too low, and eight refractive indices were 4% too high."}, "notes": ["Each transition is smeared by 0.1 eV, which limits how well an onset is placed.", "The onsets share the error of HSE06's gap. In our tests on eight compounds of Cr, Fe, Co or Ni without moments, HSE06's gap was always wider than the measured one, by 0.5 to 2.3 eV, about as much as it lay above plain r²SCAN's.", "The remaining notes are on the crystal's structure and ground state.", "Without spin–orbit coupling, the gap in r²SCAN of a compound of Pb, Bi or Po can be far wider than the real one, as it is in PbTe and Bi₂Te₃."], "values": {"refractive_index_at_long_wavelengths": 4.59, "electronic_permittivity": 21.0, "refractive_index_at_589_nm": 4.53, "refractive_index_at_589_nm_by_polarisation": {"across c": 4.44, "along c": 4.71}, "birefringence_at_long_wavelengths": 0.036, "birefringence_at_589_nm": 0.267, "abbe_number": null, "onset_of_direct_absorption_at_1_per_μm_eV": 0.84, "onset_above_band_gap_eV": 0.38, "onset_of_direct_absorption_at_10_per_μm_eV": 1.27, "direct_absorption_at_589_nm_per_μm": 46, "efficiency_of_an_ideal_solar_cell_0.5_μm_thick_by_direct_absorption_percent": 10.1}, "structure": {"cell": {"a": 6.054, "c": 12.095}, "sites": [["Hf", "8c", 0, 0, 0.242], ["Ni", "8d", 0.2377, 0.25, 0.125], ["Al", "4a", 0, 0, 0], ["Bi", "4b", 0, 0, 0.5]], "relaxed_in": "r²SCAN", "starting_structure": "a calculated one from the Open Quantum Materials Database"}, "ground_state": {"method": "r²SCAN", "program": "dft", "energy_above_hull_meV_per_atom": 4, "magnetic_order": "none"}, "notes_on_the_results": {"notes": ["Every transition is moved down by 0.03 eV, which without the coupling would make the least direct gap 0.52 eV, as in HSE06. The coupling narrows r²SCAN's least direct gap by 0.06 eV, to 0.49 eV, which the shift makes 0.46 eV. It narrows r²SCAN's band gap by 0.06 eV, and the same change turns the 0.52 eV in HSE06 into 0.46 eV.", "Direct absorption that is under 1 per μm, but can still matter in a thick piece, begins at the least direct gap of 0.46 eV.", "Up to 7 eV, the mean ε₂, smoothed by 0.1 eV, has a peak of 23 at 3.2 eV.", "Light of 589 nm lies above the direct gap, so the index there is the real part of a complex one, which we haven't tested and which can change fast with the wavelength. The mean index doesn't rise from 656 nm to 486, where it is 4.85 and 4.40, so it has no Abbe number.", "Sunlight (AM1.5G) offers 66.8 mA/cm² above the band gap of 0.46 eV, of which a film 500 nm thick on a mirror, with no reflection at its front, absorbs 54.4. With only the radiative loss of a perfect absorber with that gap, a film's efficiency would be 10.1%.", "Without the coupling, by the same functional and shift, absorption would reach 1 per μm at 0.89 eV, which is 0.37 eV above its band gap of 0.52 eV; at 589 nm the absorption would be 49 per μm and the index 4.58; a film's efficiency would be 12.2%."]}, "run_times": {"this_property": ["r²SCAN single point (12 atoms, 75 k-points): 17 s on 4 vCPUs (AMD EPYC).", "HSE06 single point with band energies (12 atoms, 75 k-points, bands at 6 k-points): 47 s on 16 vCPUs (AMD EPYC).", "r²SCAN+SOC single point with band energies (12 atoms, 75 k-points, with a search for the band edges over many further k-points): 15 s on 16 vCPUs (AMD EPYC).", "r²SCAN+SOC ground state and band symmetries (12 atoms, 4×4×4 k-mesh): 59 s on 16 vCPUs (AMD EPYC).", "r²SCAN+SOC single point with independent-particle optics (12 atoms, 6×6×6 k-mesh, 18×18×18 k-mesh for the optics, 380 bands): 23 min on 16 vCPUs (AMD EPYC).", "r²SCAN single point with independent-particle optics (12 atoms, 6×6×6 k-mesh, 18×18×18 k-mesh for the optics, 190 bands): 3.1 min on 16 vCPUs (AMD EPYC).", "r²SCAN single point with independent-particle optics (12 atoms, 147 k-points, 190 bands, k·p interpolation between the k-points): 1.9 min on 4 vCPUs (AMD EPYC).", "Together these used 7.6 vCPU-hours."]}}